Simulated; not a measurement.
{"formula": "TlCrTeO6", "space_group": "P-31c", "property": "electric field gradients and quadrupole couplings", "method": {"name": "r²SCAN", "program": "dft", "known_error": "In our tests on 74 crystals, none a known magnet or with a U, 83 quadrupole couplings lay typically 10% from the measured ones, but small ones can be far off, and in four salts with nearly degenerate d orbitals Fe's Mössbauer splittings were mostly 1.6 to 3 times too large."}, "notes": ["The gradients are for atoms at rest. Vzz is the tensor's principal value of largest size. A coupling is the size of eQVzz/h, for the isotope's tabulated quadrupole moment Q (Stone, IAEA, INDC(NDS)-0833, 2021).", "Spin–orbit coupling is left out, which can move the gradients at and beside Tl and Te. In our tests it moved some heavy elements' by next to nothing, and Bi's in Bi₂Se₃ by over half.", "We haven't compared a gradient at Tl with measurement, so the known error doesn't cover it.", "The gradients are those of the magnetic state, whose order, uneven filling of the orbitals or slight distortion can give a site a gradient or an asymmetry that the structure's symmetry forbids. Where it makes a site's atoms differ, the largest is given. An NQR line leaves out the hyperfine field of that order, which would split it.", "The remaining notes are on the crystal's structure and ground state.", "r²SCAN can choose the wrong magnetic order, or give one to a crystal that really has none."], "caution": "Some of these results are doubtful; see the notes after them.", "values": {"sites": {"Tl": {"Vzz_1e21_V_per_m2": -3.39, "asymmetry": 0.01}, "Cr": {"Vzz_1e21_V_per_m2": 0.67, "asymmetry": 0.11, "isotope": "53Cr", "quadrupole_coupling_size_MHz": 2.44, "highest_NQR_line_MHz": 1.22}, "Te": {"Vzz_1e21_V_per_m2": 4.04, "asymmetry": 0.01}, "O": {"Vzz_1e21_V_per_m2": -10.8, "asymmetry": 0.91, "Vzz_axis": "at 85° to its shortest bond (to Te)", "isotope": "17O", "quadrupole_coupling_size_MHz": 6.67, "highest_NQR_line_MHz": 1.79}}}, "structure": {"cell": {"a": 5.147, "c": 9.454}, "sites": [["Tl", "2b", 0, 0, 0], ["Cr", "2c", "1/3", "2/3", 0.25], ["Te", "2d", "2/3", "1/3", 0.25], ["O", "12i", 0.0058, 0.3679, 0.6382]], "relaxed_in": "r²SCAN", "starting_structure": "a calculated one from the Open Quantum Materials Database"}, "ground_state": {"method": "r²SCAN", "program": "dft", "energy_above_hull_meV_per_atom": 0, "magnetic_order": "antiferromagnetic"}, "notes_on_the_results": {"notes": ["By Löwdin's projections, O's p orbital along the axis of Vzz holds 1.85 electrons, and the two across it 1.58 each on average. These counts move charge from anions to cations, so they compare only between sites with like neighbours, and to about 0.03 electron. In our tests such counts followed large changes of a gradient, but not always those of about 10%.", "Where the asymmetry is near 1, Vzz's sign and axis say little.", "The remaining notes are on the crystal's structure and ground state.", "The ground state's band edges weren't searched for again with spin–orbit coupling, so its gap with that may be too wide.", "Without a U, the gap in r²SCAN of a compound with moments on an open d shell can be several times too narrow."]}, "run_times": {"this_property": ["r²SCAN single point with electric field gradients (36 atoms, 128 k-points, spin-polarised): 56 s on 16 vCPUs (Intel Xeon).", "r²SCAN single point (36 atoms, 128 k-points, spin-polarised): 54 s on 16 vCPUs (Intel Xeon).", "Together these used 29 vCPU-minutes."]}}